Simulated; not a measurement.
{"formula": "ZrNi5", "space_group": "F-43m", "property": "relaxed structure and ground state", "method": {"name": "RPBE", "program": "dft", "in_general": "The crystal is relaxed with density functional theory in a plane-wave PAW code, using RPBE, a GGA functional, with spin. DFT starts from a learned potential's guess (PET-MAD or PET-OMat) where that lies near the starting structure, and from the starting structure too where the guess goes far. A few collinear magnetic orders are tried wherever a moment survives, and the relaxation keeps the starting symmetry unless such an order lowers it. All this is at 0 K, for perfectly ordered crystals, without zero-point energy, spin–orbit coupling, a Hubbard U or long-range dispersion forces."}, "values": {"volume_Å3_per_atom": 12.89, "density_g_per_cm3": 8.26, "formation_energy_eV_per_atom": -0.321, "band_gap_eV": 0.0, "magnetic_order": "ferromagnetic", "net_spin_moment_μB_per_formula_unit": 0.76, "largest_atomic_spin_moment_μB": 0.35}, "structure": {"cell": {"a": 6.763}, "sites": [["Zr", "4a", 0, 0, 0], ["Ni", "4c", 0.25, 0.25, 0.25], ["Ni", "16e", 0.624, 0.624, 0.624]], "relaxed_in": "RPBE", "starting_structure": "a calculated one from the Materials Project", "before_relaxation": {"space_group": "F-43m", "cell": {"a": 6.648}, "sites": [["Zr", "4a", 0, 0, 0], ["Ni", "4c", 0.25, 0.25, 0.25], ["Ni", "16e", 0.6235, 0.6235, 0.6235]]}}, "notes_on_the_results": {"notes": ["Relaxed ZrNi₅: space group F-43m, 6 atoms in the primitive cell, 12.89 Å³ per atom, 8.26 g/cm³", "Neighbours: Zr has 16 Ni (12 at 2.81 and 4 at 2.93 Å). Ni1 has 12 Ni at 2.80 Å and 4 Zr at 2.93 Å. Ni2 has 9 Ni (3 at 2.37, 3 at 2.41 and 3 at 2.80 Å) and 3 Zr at 2.81 Å [icosahedron].", "Formation energy: −0.321 eV per atom, from hcp Zr (space group P6_3/mmc) and ferromagnetic fcc Ni (space group Fm-3m).", "Magnetism: ferromagnetic, with a net moment of 0.76 μB per formula unit (μ₀M = 0.115 T). The moments within atomic spheres, whose radii are about 0.4 of each atom's shortest bond and so grow with it, are Zr −0.04, Ni1 0.35, Ni2 0.13 μB. DFT often gives a metal weak moments that the real one lacks, so these may not be real.", "This is the lowest state found from four collinear starts. On the structure relaxed from parallel spins, rougher runs with fewer k-points give the states these energies in meV per magnetic atom: parallel, 0; no moments, +6.6. With the full k-points, and relaxed only where that promised a gain, the best other state lies 9.1 meV per magnetic atom higher. The atoms that count as magnetic here are 1/5 of the Ni.", "Band gap (RPBE): none, so it is a metal. The density of states at the Fermi level, averaged over about 0.1 eV, is 1.18 per eV per atom. Its spin polarisation is 32%, in favour of the minority spin."]}, "run_times": {"this_calculation": ["RPBE single point, 7 runs: from 4 s (6 atoms, 5×5×5 k-mesh, spin-polarised) to 40 s (12 atoms, 256 k-points, spin-polarised, light settings) on 4 vCPUs (Intel Xeon), summing to 77 s.", "RPBE relaxation, 2 runs (6 atoms, 8×8×8 k-mesh, spin-polarised, 6 steps): 13 to 15 s each on 4 vCPUs (Intel Xeon).", "RPBE single point (12 atoms, 216 k-points, spin-polarised, light settings): 52 s on 4 vCPUs (Intel Xeon).", "RPBE single point with band energies (6 atoms, 11×11×11 k-mesh, bands at 108 k-points, spin-polarised): 20 s on 4 vCPUs (Intel Xeon).", "Together these used 12 vCPU-minutes."]}}